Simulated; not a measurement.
{"formula": "RbSb", "space_group": "P2_12_12_1", "property": "relaxed structure and ground state", "method": {"name": "B3LYP", "program": "dft", "in_general": "The crystal is relaxed with density functional theory in a plane-wave PAW code, using B3LYP, a hybrid functional that was fitted to molecules, with a fifth of exact exchange, with spin. DFT starts from a learned potential's guess (PET-MAD or PET-OMat) where that lies near the starting structure, and from the starting structure too where the guess goes far. A few collinear magnetic orders are tried wherever a moment survives, and the relaxation keeps the starting symmetry unless such an order lowers it. All this is at 0 K, for perfectly ordered crystals, without zero-point energy, spin–orbit coupling, a Hubbard U or long-range dispersion forces. Here r²SCAN relaxes each crystal first and searches its magnetic orders. B3LYP then relaxes it again on a coarser k-mesh, and its energy is corrected to the usual mesh by the change that r²SCAN shows between the two. In HSE06, where we tested it, that leaves an error of about 2 meV per atom in an insulator, and up to 20 in a metal. Where both functionals give a crystal no moments and a gap of over 0.15 eV, and r²SCAN shows that the coarser mesh displaces its structure, that is corrected in the same way."}, "values": {"volume_Å3_per_atom": 46.6, "density_g_per_cm3": 3.69, "band_gap_eV": 1.41, "least_direct_gap_eV": 1.41, "magnetic_order": "none"}, "structure": {"cell": {"a": 7.374, "b": 7.679, "c": 13.166}, "sites": [["Rb", "4a", 0.1005, 0.1011, 0.4193], ["Rb", "4a", 0.1639, 0.353, 0.793], ["Sb", "4a", 0.0952, 0.5564, 0.5354], ["Sb", "4a", 0.1656, 0.177, 0.1157]], "relaxed_in": "B3LYP", "starting_structure": "a measured one from the Crystallography Open Database", "before_relaxation": {"space_group": "P2_12_12_1", "cell": {"a": 7.197, "b": 7.315, "c": 12.815}, "sites": [["Rb", "4a", 0.0926, 0.1028, 0.4169], ["Rb", "4a", 0.1744, 0.3443, 0.7866], ["Sb", "4a", 0.0897, 0.5551, 0.5341], ["Sb", "4a", 0.174, 0.1701, 0.1194]]}}, "measured": ["Measured at an unlisted temperature: a = 7.197 Å, b = 7.315 Å and c = 12.815 Å (Zeitschrift für Naturforschung B 34, 1678, 1979; COD 7221396). The relaxed volume is 10.5% larger. In the measured cell, the relaxed fractional coordinates put every atom within 0.13 Å of its measured place."], "notes_on_the_results": {"notes": ["Relaxed RbSb: space group P2_12_12_1, 16 atoms in the primitive cell, 46.60 Å³ per atom, 3.69 g/cm³", "Neighbours: Rb1 has 7 Sb at 3.77 to 4.45 Å and 6 Rb at 4.24 to 4.83 Å [1 more Sb at 4.86 Å]. Rb2 has 7 Sb (5 at 3.72 to 3.90 and 2 at 4.46 to 4.48 Å) and 6 Rb at 4.24 to 4.83 Å [1 more Sb at 4.86 Å]. Sb1 has 2 Sb at 2.90 and 2.92 Å (115° apart) and 6 Rb at 3.72 to 3.96 Å [1 more Rb at 4.45 Å]. Sb2 has 2 Sb at 2.90 and 2.92 Å (112° apart) and 7 Rb at 3.77 to 4.48 Å [2 more Rb at 4.86 Å].", "Elemental Sb couldn't be calculated in B3LYP, so there is no formation energy.", "Magnetism: no moments.", "r²SCAN had relaxed the crystal to 43.42 Å³ per atom.", "Band gap (B3LYP): 1.41 eV, direct, at Γ. On this structure r²SCAN's gap is 0.76 eV, and direct."]}, "run_times": {"this_calculation": ["r²SCAN single point, 3 runs (16 atoms): from 25 s (18 k-points) to 49 s (64 k-points) on 4 vCPUs (Intel Xeon), summing to 2.0 min.", "r²SCAN relaxation, 2 runs (16 atoms): 11 s (75 k-points, 2 steps) and 15 s (36 k-points, 6 steps) on 16 vCPUs (AMD EPYC).", "B3LYP relaxation (16 atoms, 18 k-points, 6 steps): 79 s on 32 vCPUs (AMD EPYC).", "r²SCAN single point with band energies (16 atoms, 36 k-points, bands at 66 k-points): 29 s on 16 vCPUs (AMD EPYC).", "r²SCAN single point with band energies (16 atoms, 36 k-points, bands at 4 k-points): 35 s on 4 vCPUs (Intel Xeon).", "B3LYP single point (16 atoms, 18 k-points): 29 s on 32 vCPUs (AMD EPYC).", "Together these used 83 vCPU-minutes."]}}